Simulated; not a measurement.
{"fragment": "SiClI3", "formula": "SiClI3", "face": "NbSi₂(10-12)", "about": "Part of a network of reactions for the thermal atomic layer deposition of NbSi2 on itself. The slab was cut from the crystal at rev-vdW-DF2's lattice (a = 4.810, c = 6.607 Å), and is 7.6 Å thick, with its lowest 52% of atoms held and Si outermost. In rev-vdW-DF2 it had the lowest surface energy, by only 1 to 3%, of 24 endings of 6 low-index faces that aren't polar, each in its smallest cell, at chemical potentials midway between those of the film's equilibria with its two neighbouring solids. In rev-vdW-DF2's tests of this slab with Cl, CO and an adatom, a finer k-mesh than the energies' moved an energy of adsorption by up to 0.006 eV (0.5%), a wider cell (where the site was the same) by 0.01 eV (1.0%), and more held layers by 0.03 eV (2.5%), where the percentages are of those energies' mean size.", "method": "Plane-wave PAW DFT. rev-vdW-DF2 made the structures and vibrations, from starts that learned potentials proposed, and r²SCAN+rVV10, optB88-vdW and RPBE are single points on those structures. optB88-vdW is close kin to rev-vdW-DF2, so their agreement shows little, and RPBE has no dispersion, so it binds large fragments too weakly. A star marks what is adsorbed. Each fragment is alone in its cell on a clean face, where a film that grows is crowded and rough. Energies are electronic, with no zero-point energy unless they say so. The slab is Nb27Si60, with its lowest 45 atoms held, in a cell of 1.53 nm² by 27.5 Å, with a dipole correction. Its k-mesh is 2×2 shifted for structures and 3×3 shifted for energies, which are extrapolated from a Gaussian smearing of 0.2 eV. Each energy had a search for lower electronic states. rev-vdW-DF2's also tested for a magnet, and the other methods have spin only where it found one. Free molecules and solids were relaxed in rev-vdW-DF2 too, in cells and meshes of their own, and each method has one cutoff for them and the slab. Atoms count as bonded within 1.22 times the sum of their covalent radii plus 0.1 Å, and hollows of different stacking aren't told apart. Wavenumbers are with the slab held still, so by the reduced mass the stretch of a bond to one of its atoms is too low, by up to about half where that atom is much the lighter.", "search": "The learned potential PET-MAD relaxed 112 starts, which were made by bringing the free molecule down onto the face, so a form that lies behind a barrier isn't among them. It then tried 96 changes to the lowest. Another learned potential relaxed 144 more starts. DFT relaxed 5 of the proposed structures.", "known_errors": ["Against 9 binding energies of H, O and small molecules on Ru, Rh and Ir, derived from measurements, the mean absolute error was 0.33 eV (29% of the mean size) in rev-vdW-DF2, 0.49 (43%) in r²SCAN+rVV10, 0.33 (29%) in optB88-vdW and 0.29 (25%) in RPBE. In rev-vdW-DF2, all of them were too strong. RPBE's error is mostly that of NH₃ and two alkanes, which it binds too weakly or not at all. In rev-vdW-DF2, 7 differences between them of over 0.2 eV (0.61 on average) were 25% off, and 100% had the right sign. So rev-vdW-DF2 missed our pass mark (0.2 eV and 25%, with differences under 50% off and 85% right in sign). Trends between faces are barely tested. No measured case had a halogen, a precursor or a large ligand, or was on Mo or a compound.", "A random 75 early fragments were searched again, about three times as hard and from another seed. In rev-vdW-DF2 that found a state over 0.1 eV lower (3% of a mean formation energy) in 6 of them, by at most 0.8 eV. The larger ones among them had had about 50 to 65 starts on PET-MAD, where later ones have 112."], "first_starts_that_became_something_else_on_PET-MAD": {"SiClI2* + I*": 10, "SiClI* + 2 I*": 1}, "adsorption_energy_eV": {"reaction": "SiClI3(g) → SiClI3*", "rev-vdW-DF2": -0.85, "r²SCAN+rVV10": -0.8, "optB88-vdW": -0.9, "RPBE": 0.33, "range": "1.23 eV, 171% of their mean size (0.10 eV without RPBE)", "signs": "differ, but only by RPBE's"}, "formation_energy_eV": {"reaction": "HCl(g) + SiH4(g) + 3 HI(g) → SiClI3* + 4 H2(g)", "rev-vdW-DF2": -3.6, "r²SCAN+rVV10": -3.66, "optB88-vdW": -3.73, "RPBE": -2.07, "range": "1.66 eV, 51% of their mean size (0.13 eV without RPBE)", "signs": "agree"}, "desorption": {"about": "Whole, by detailed balance with an ideal gas, assuming that every collision sticks with no barrier, on 15 sites a nm². It may react sooner. The adsorbate's atoms vibrate harmonically on a rigid slab, with imaginary modes and those under 50 cm⁻¹ raised to that, which understates the entropy of what is loosely bound.", "°C": [200, 300, 400], "rev-vdW-DF2_zero_point_change_on_adsorbing_eV": 0.01, "free_energy_of_adsorption_at_10_Pa_eV": {"rev-vdW-DF2": [0.5, 0.77, 1.03], "r²SCAN+rVV10": [0.54, 0.81, 1.08], "optB88-vdW": [0.45, 0.72, 0.98]}, "log10_rate_constant_per_s": {"rev-vdW-DF2": [8.9, 10.3, 11.2], "r²SCAN+rVV10": [9.4, 10.7, 11.6], "optB88-vdW": [8.4, 9.8, 10.8], "range": [1.0, 0.9, 0.8]}, "unbound_at_this_structure_or_too_weakly_bound_for_a_rate_in": ["RPBE"]}, "in_rev-vdW-DF2": {"bonded": "I to 1 Nb and 1 Si", "bonds_to_the_slab_Å": {"I5–Nb(s)": [3.02], "I5–Si(s)": [3.14]}, "own_bonds_Å": {"Cl1–Si2": 2.06, "Si2–I3": 2.47, "Si2–I4": 2.47, "Si2–I5": 2.55}, "bader_charge_e": -0.06, "bader_charges_e": {"Cl1": -0.71, "Si2": 1.67, "I3": -0.38, "I4": -0.34, "I5": -0.3}, "work_function_eV": {"clean": 4.98, "with_it": 4.64}, "d_band_centre_of_the_bonded_atoms_when_clean_eV": 0.64, "largest_move_of_a_slab_atom_Å": 0.12, "wavenumbers_cm-1": "15 18 25 29 35 58 64 77 98 105 109 168 337 373 528", "poses_and_their_eV_above_it_on_the_structures_mesh": [["I to 1 Nb and 1 Si", 0.0], ["I to 1 Nb and 1 Si", 0.05], ["I to 1 Nb; I to 1 Nb and 1 Si", 0.1], ["I to 1 Nb", 0.1]], "structure_Å": "Cl1 0.00 0.00 5.60; Si2 0.24 -0.41 3.59; I3 2.57 -1.11 3.15; I4 -1.31 -2.11 2.71; I5 -0.16 1.76 2.31; Nb(s) -0.25 1.13 -0.65; Si(s) 0.68 3.66 -0.04"}, "run_times": ["a search for a fragment's poses with the learned potential PET-MAD (92 atoms): 607 s on 16 vCPUs (AMD EPYC).", "relaxations with a learned potential, and not DFT (92 atoms): 24 s on one shared H100.", "rev-vdW-DF2 relaxation of a slab, 6 runs (87 to 92 atoms): 33 to 404 s each on 16 vCPUs (AMD EPYC, Intel Xeon).", "rev-vdW-DF2 single point on a slab, with a search for lower electronic states, 3 runs (87 to 92 atoms): 26 to 697 s each on 16 vCPUs (AMD EPYC, Intel Xeon).", "r²SCAN+rVV10 single point on a slab, with a search for lower electronic states, 2 runs (87 to 92 atoms): 167 to 330 s each on 16 vCPUs (AMD EPYC).", "optB88-vdW single point on a slab, with a search for lower electronic states, 2 runs (87 to 92 atoms): 61 to 63 s each on 16 vCPUs (AMD EPYC).", "RPBE single point on a slab, with a search for lower electronic states, 2 runs (87 to 92 atoms): 37 to 49 s each on 16 vCPUs (AMD EPYC).", "rev-vdW-DF2 force constants of an adsorbate by finite differences in the DFT code (92 atoms): 374 s on 16 vCPUs (AMD EPYC)."]}